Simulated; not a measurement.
{"formula": "Ti2WPd", "space_group": "P4/mmm", "property": "Bader charges", "method": {"name": "r²SCAN, with Bader's analysis of the density", "program": "our DFT code", "known_error": "In our tests on over 100 crystals, our DFT code's and VASP's mean charges of an element differed by 0.01 e in the median, and by about 0.3 e at most, in perchlorates, where our DFT code's match a calculation with all the electrons."}, "notes": ["A Bader charge is not an oxidation state: in a salt it's usually smaller, and in an alloy it also counts how the atoms share the space.", "Our own script averages the atoms' charges, and gives any maximum of the density on a bond between two like atoms of a non-metal or metalloid to those atoms.", "Electrons between the atoms, as in an electride, count as an atom's unless the density has a maximum there.", "The values leave out spin–orbit coupling."], "structure": {"cell": {"a": 4.423, "c": 3.177}, "sites": [["Ti", "2e", 0, 0.5, 0.5], ["W", "1a", 0, 0, 0], ["Pd", "1c", 0.5, 0.5, 0]], "relaxed_in": "r²SCAN", "starting_structure": "a calculated one from the Alexandria database"}, "values": {"mean_charges_e": {"Ti": 1.29, "W": -1.13, "Pd": -1.45}, "mean_basin_volumes_Å3": {"Ti": 10.0, "W": 21.8, "Pd": 20.4}}, "ground_state": {"method": "r²SCAN", "program": "our DFT code", "energy_above_hull_meV_per_atom": 66, "magnetic_order": "none"}, "notes_on_the_results": {"notes": ["The remaining notes are on the crystal's structure and ground state.", "The crystal lies 66 meV per atom above another structure of this formula, one from OQMD in space group P4/mmm too but with its atoms arranged differently."]}, "run_times": {"this_property": ["Our DFT code, r²SCAN single point with Bader charges (4 atoms, 3,328 k-points): 15 s on 4 vCPUs (Intel Xeon)."]}}